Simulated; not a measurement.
{"formula": "Ba3Nb2O8", "space_group": "R-3m", "property": "surface energy and band edges", "of": {"face": "(0 0 0 1)", "termination": "Ba, with 3 O at 0.70 Å beneath it as cut"}, "method": {"name": "r²SCAN on a slab, with HSE06 for the band edges that are marked so", "program": "dft", "known_error": "In our tests on ten faces, ionisation energies were on average 0.4 eV off in HSE06 and 0.8 in r²SCAN, and up to 1.1 and 1.7 too low (MgO), and seven faces' affinities 0.3 and 0.4 eV off on average, and up to 0.9 and 1.2; the surface energy is untested."}, "notes": ["The cut breaks 18.9 Ba–O (2.73 Å) bonds per nm², for the two new faces together.", "The slab is bare and stoichiometric. A learned potential (PET-OMat) chose its cut and starting positions, from which r²SCAN relaxed it, with its middle held. A reconstruction may have been missed.", "The remaining notes are on the crystal's structure and ground state.", "In a wide-gap oxide of Ti, V, Nb, Ta, Mo or W, the gap in r²SCAN is typically 0 to 15% below the measured edge of absorption, by our tests."], "caution": "Some of these results are doubtful; see the notes after them.", "values": {"surface_energy_J_per_m2": 0.7, "ionisation_energy_eV": 4.74, "electron_affinity_eV": -0.53, "ionisation_energy_hse06_eV": 5.45, "electron_affinity_hse06_eV": -0.69, "tensile_surface_stress_averaged_over_directions_N_per_m": 0.8, "outer_atoms_move_out_from_slab_middle_A": {"Ba": -0.18}}, "structure": {"cell": {"a": 6.062, "c": 21.362}, "sites": [["Ba", "3a", 0, 0, 0], ["Ba", "6c", 0, 0, 0.1993], ["Nb", "6c", 0, 0, 0.4056], ["O", "6c", 0, 0, 0.3196], ["O", "18h", 0.1663, 0.8337, 0.5655]], "relaxed_in": "r²SCAN", "starting_structure": "a measured one from the Crystallography Open Database", "slab": {"atoms": 39, "thickness_A": 21.4, "surface_cell": {"a": 6.06, "b": 6.06, "gamma": 120.0}}}, "ground_state": {"method": "r²SCAN", "program": "dft", "energy_above_hull_meV_per_atom": 24, "magnetic_order": "none"}, "notes_on_the_results": {"notes": ["The slab's lowest empty level lies 0.9 eV below the crystal's conduction band. It isn't counted as a state of the face, since it is bound by under 0.7 eV, if at all, and so probably spreads into the vacuum.", "The surface stress isn't converged with thickness: a thinner slab gives 1.2 N/m."]}, "run_times": {"this_property": ["The learned potential PET-OMat, first guess at the structure, which DFT may not use (13 atoms): 13 s on 4 vCPUs (Intel Xeon).", "The learned potential PET-OMat, screening and relaxations of candidate slabs, 3 runs (at most 128 atoms): from 4.0 min (1 face) to 16 min (14 faces) on 16 vCPUs (AMD EPYC), summing to 24 min.", "r²SCAN relaxation in a fixed cell, 6 runs (cell with vacuum): from 22 s (26 atoms, 9 k-points, 4 steps) to 25 min (104 atoms, 6 k-points, 9 steps) on 16 vCPUs, summing to 50 min.", "r²SCAN single point, 6 runs (cell with vacuum): from 29 s (52 atoms, 4 k-points) to 3.0 min (104 atoms, 6 k-points) on 16 vCPUs, summing to 7.9 min.", "r²SCAN single point, 6 runs: from 6 s (13 atoms, 4×4×4 k-mesh) to 31 s (39 atoms, 16 k-points, cell with vacuum) on 4 vCPUs (AMD EPYC), summing to 90 s.", "r²SCAN single point with band energies, 3 runs (cell with vacuum): from 20 s (39 atoms, 16 k-points, bands at 7 k-points) to 6.3 min (104 atoms, 6 k-points, bands at 17 k-points) on 16 vCPUs (AMD EPYC), summing to 9.8 min.", "r²SCAN single point with band energies, 2 runs (13 atoms, bands at 1 k-point): 7 s (25 k-points) and 7 s (36 k-points) on 4 vCPUs (AMD EPYC).", "HSE06 single point with band energies (13 atoms, 25 k-points, bands at 5 k-points): 66 s on 16 vCPUs (Intel Xeon).", "HSE06 single point, 2 runs (4 k-points, cell with vacuum): 62 s (26 atoms) and 18 min (52 atoms) on 16 vCPUs (AMD EPYC).", "HSE06 single point (78 atoms, 4 k-points, cell with vacuum): 98 min on 32 vCPUs (AMD EPYC).", "Together these used 82 vCPU-hours.", "These runs were for 3 cuts of its faces together."]}}